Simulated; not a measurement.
{"formula": "Ca6Mg2P", "space_group": "Fm-3m", "property": "Bader charges", "method": {"name": "r²SCAN, with Bader's analysis of the density", "program": "our DFT code", "known_error": "In our tests on over 100 crystals, our DFT code's and VASP's mean charges of an element differed by 0.01 e in the median, and by about 0.3 e at most, in perchlorates, where our DFT code's match a calculation with all the electrons."}, "notes": ["A Bader charge is not an oxidation state: in a salt it's usually smaller, and in an alloy it also counts how the atoms share the space.", "Our own script averages the atoms' charges, and gives any maximum of the density on a bond between two like atoms of a non-metal or metalloid to those atoms.", "Electrons between the atoms, as in an electride, count as an atom's unless the density has a maximum there."], "caution": "The crystal's structure or ground state is in some doubt; see the notes after the results.", "structure": {"cell": {"a": 10.866}, "sites": [["Ca", "24e", 0.253, 0, 0], ["Mg", "8c", 0.25, 0.25, 0.25], ["P", "4a", 0, 0, 0]], "relaxed_in": "r²SCAN", "starting_structure": "a calculated one from the Alexandria database"}, "values": {"mean_charges_e": {"Ca": 1.19, "Mg": -2.0, "P": -2.25}, "mean_basin_volumes_Å3": {"Ca": 20.5, "Mg": 71.1, "P": 40.8}, "electrons_outside_the_atoms_per_formula_unit": 0.86}, "ground_state": {"method": "r²SCAN", "program": "our DFT code", "energy_above_hull_meV_per_atom": 81, "magnetic_order": "ferromagnetic", "kind_of_order_is_decided_in_this_method": false}, "notes_on_the_results": {"notes": ["The density has maxima away from the nuclei, whose 0.86 electrons per formula unit belong to no atom.", "The basins leave out 5% of the cell, where the density is under 0.001 electrons per bohr³ or belongs to no atom.", "The remaining notes are on the crystal's structure and ground state.", "The magnetic order is undecided, since no order with opposed spins was tried. DFT often gives a metal weak moments that the real one lacks, so this one's may not be real."]}, "run_times": {"this_property": ["Our DFT code, r²SCAN single point with Bader charges (9 atoms, 7×7×7 k-mesh, spin-polarised): 53 s on 4 vCPUs (AMD EPYC)."]}}